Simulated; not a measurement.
{"formula": "RhSbO4", "space_group": "Pnc2", "property": "orbital make-up of the electronic states", "method": {"name": "r²SCAN, with Löwdin's projections of the states", "program": "our DFT code", "known_error": "In our tests on 61 crystals, our DFT code and VASP agreed within 0.05 eV on a centre and 1 point on a share nine times in ten, but another choice of orbitals often changes a share by 10 to 60% of itself, and typically moves a centre by 0.1 eV, or by 0.3 for an early metal's d and 0.7 for a metal's p."}, "notes": ["Our DFT code projects the states on free atoms' orbitals, made orthogonal by Löwdin's method, and our own script averages over energy, so counts and shares are approximate.", "A shell's centre is the mean energy of the middle 80% of its filled states, over all its element's atoms, and its marks are the means around their 10% and 90% points. Its count includes its share of the bonds, so a formally empty shell has one too.", "What a shell has below the lowest energy that is counted, as in the 2s bands of N, O and F, is left out, so its count can be short.", "Energies are from the valence-band top, and states are counted down to −12 eV, or −17 for Sb 5s. A shell may have gaps between its marks, so its centre is a mean and needn't be a level. Weight in a distant band can pull a mark far out, and the centre too.", "The shares of the highest filled and the lowest empty state are means over any states that are degenerate with them. Those within 0.3 eV can differ, since a flatter band nearby can outweigh that state.", "The rest of the states lies in shells that aren't named, such as most elements' outer s, or in no orbital, as between the atoms. Most metals' empty p shells aren't projected on, so their neighbours' counts and shares take in part of that weight.", "These states are calculated without spin–orbit coupling, which would split Sb 5p."], "caution": "The crystal's structure or ground state is in some doubt; see the notes after the results.", "structure": {"cell": {"a": 5.131, "b": 4.571, "c": 5.627}, "sites": [["Rh", "2a", 0, 0, 0], ["Sb", "2b", 0.5, 0, 0.3068], ["O", "4c", 0.1824, 0.2358, 0.2519], ["O", "4c", 0.3333, 0.7335, 0.5382]], "relaxed_in": "r²SCAN", "starting_structure": "a calculated one from the Alexandria database"}, "values": {"filled_shells": {"Rh 4d": {"electrons_per_atom": 7.2, "centre_eV": -2.64, "lower_mark_eV": -6.7, "upper_mark_eV": -0.6}, "Sb 5s": {"electrons_per_atom": 0.7, "centre_eV": -9.8, "lower_mark_eV": -11.4, "upper_mark_eV": -3.7}, "Sb 5p": {"electrons_per_atom": 1.1, "centre_eV": -6.91, "lower_mark_eV": -8.6, "upper_mark_eV": -3.6}, "O 2p": {"electrons_per_atom": 5.0, "centre_eV": -4.81, "lower_mark_eV": -8.0, "upper_mark_eV": -2.1}}, "shares_within_0.3_eV_of_the_valence_band_top_percent": {"Rh 4d": 61, "O 2p": 34, "Sb 5p": 2, "Sb 5s": 1, "the rest": 2}, "shares_within_0.3_eV_of_the_conduction_band_bottom_percent": {"Rh 4d": 54, "O 2p": 20, "Sb 5s": 8, "Sb 5p": 3, "the rest": 14}, "shares_of_the_highest_filled_state_percent": {"Rh 4d": 60, "O 2p": 36, "Sb 5p": 2, "Sb 5s": 1, "the rest": 2}, "shares_of_the_lowest_empty_state_percent": {"Rh 4d": 60, "O 2p": 17, "Sb 5s": 7, "Sb 5p": 2, "the rest": 14}}, "ground_state": {"method": "r²SCAN", "program": "our DFT code", "energy_above_hull_meV_per_atom": 20, "magnetic_order": "none"}, "notes_on_the_results": {"notes": ["The remaining notes are on the crystal's structure and ground state.", "The crystal lies 20 meV per atom above another structure of this formula, one from the Materials Project in space group I4_1md.", "In our tests on compounds of Rh, Ir, Pd, Pt or Au with oxygen or a halogen, so narrow a gap in r²SCAN was typically 45 to 65% narrower than HSE06's, which may itself be too wide."]}, "run_times": {"this_property": ["Our DFT code, r²SCAN single point with density of states (12 atoms, 150 k-points, 1,320-point k-mesh for the density of states): 27 s on 16 vCPUs (AMD EPYC)."]}}